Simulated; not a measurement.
{"material": "amorphous SiO₂/largely crystalline HfO₂ with an oxide layer of 75% W and 25% Lu", "family": "dipole layers between amorphous silica and largely crystalline hafnia", "design": {"dopant": "Lu", "codopant": "W", "share": 75}, "added_cations_1e14_per_cm2": {"Lu": 1.81, "W": 5.44}, "method": "Learned potentials made this structure. NEP89 quenched the two films, and PET-MAD relaxed them, and then, with every mass set to 25 u, melted the middle of the stack at 5000 K, held it at 3200 K for 4.5 ps, cooled it to 1400 K in 9 ps and then to 100 K, and relaxed it. r²SCAN at 500 eV (PAW, Γ point, dipole correction) then relaxed it for up to 12 steps, towards 0.12 eV/Å. Atoms tagged 0 stayed where the potentials put them, and those tagged 2 moved as one body. The undoped stacks' and crystalline oxides' values were calculated beforehand in the DFT code, with the same PAW files. A threshold shift is the vacuum step of a blank, which is the same stack with a layer of HfO₂, less this stack's.", "check_against_measurements": "This method missed its check: for six elements, differences between mean shifts were 0.32 V off, where 0.25 was allowed and predicting no change gives 0.44. That supports a large change's direction, and not its size. The other quantities are unchecked. No measured shift was compared for Lu. No measured shift was compared for W.", "limits": "There is no silicon channel, gate metal or fixed charge, and the layer was put at the interface by hand. The potentials have no explicit long-range electrostatics. PET-MAD's energies favour large dipoles more than r²SCAN's do, so it probably exaggerates differences between layers. The slab's free faces can set its gap. The melt's height is fixed by an assumed volume for each oxide, which the added thickness mostly repeats.", "note": "This is one small glass. Its step scatters from glass to glass by 0.6 to 1.2 V, depending on the layer, so only the mean of many is a prediction. A state's shares are as the DFT code divides it among the atoms, and another division would give other shares.", "zero_of_the_shifts": "The blank only adds HfO₂ to HfO₂, which should shift nothing, yet its vacuum step lies 0.26 ± 0.05 V from that of the stack with no layer, for an unknown cause. So the zero of these shifts is unsure by about that much, and those from the blank were mostly more negative than the measured ones. This layer's mean shift is negative from the blank and positive from the stack with no layer, so the calculation doesn't show which way it moves a threshold.", "threshold_shift_of_all_cells_V": {"mean": -0.038, "standard_error": 0.074, "cells": 126, "mean_from_the_stack_with_no_layer": 0.243}, "r2SCAN": {"vacuum_step_hafnia_less_silica_eV": -2.16, "slab_gap_eV": 2.751, "highest_filled_state_shares": {"Si": 0.03, "O": 0.9, "Hf": 0.0, "W": 0.0, "Lu": 0.06}, "lowest_empty_state_shares": {"Si": 0.01, "O": 0.38, "Hf": 0.05, "W": 0.56, "Lu": 0.01}, "threshold_shift_V": 0.077, "largest_force_left_eV_per_angstrom": 0.065, "dopants": {"Lu": {"effective_coordination_number": 4.2, "oxygen_bond_angstrom": 2.115, "share_of_its_oxygens_on_Si": 0.44, "share_of_its_oxygens_on_Hf": 0.22}, "W": {"effective_coordination_number": 4.0, "oxygen_bond_angstrom": 1.801, "share_of_its_oxygens_on_Si": 0.17, "share_of_its_oxygens_on_Hf": 0.42}}, "Si_O_Si_bridges": 44, "oxygens_on_one_Si": 8, "O_O_bonds": 0}, "structure_from_the_learned_potentials": {"cell_angstrom": [10.5, 10.5, 30.0], "elements": "Si Si Si O O Si O Si O O O O O Si O Si O Si O O O Si O O Si O O O O O Si Si Si O Si Si O Si O O O O Si O Si O O O O O Si Si O O O Si Si O O O Si O O Si O O O O O O O O Hf O O O Hf O O O O O O O O O O O Hf Hf O O O O Hf O Hf Hf Hf Hf Hf O O O O Hf O Hf O Hf Hf O O O O Hf O O Hf O Hf Hf Hf O O Hf Hf O Hf Hf O O O O Hf O O O O O O O O O W O Lu O O O O O Lu W O O W O O O O O W O O W O O O O W O O", "tags": "10000010011110101010001000001111110011000001101000111111111011110110100012221221221222211111122111212121121212221121112221122111221221211122122111111111111111111111111111111", "positions_angstrom": [[2.953, 5.664, 11.178], [4.351, 6.326, 8.66], [2.448, 8.462, 7.812], [2.838, 4.144, 5.971], [7.627, 9.33, 5.114], [5.653, 1.527, 7.561], [5.055, 0.798, 8.924], [7.677, 0.293, 5.808], [6.146, 0.677, 6.242], [0.435, 3.878, 12.586], [7.002, 7.239, 11.872], [4.155, 6.224, 10.23], [2.396, 7.145, 11.631], [7.079, 5.138, 5.914], [8.756, 2.474, 12.077], [1.261, 4.443, 6.221], [2.072, 4.706, 10.211], [0.442, 7.311, 6.162], [4.159, 9.134, 10.528], [1.574, 8.473, 6.428], [0.241, 3.421, 5.42], [9.214, 2.897, 5.736], [8.804, 5.182, 11.925], [8.537, 1.519, 5.077], [8.112, 7.9, 5.744], [5.745, 7.101, 8.502], [7.882, 7.853, 7.365], [10.353, 6.924, 7.613], [10.103, 3.73, 10.094], [0.279, 0.01, 11.156], [10.496, 7.625, 9.103], [9.393, 10.235, 10.403], [7.498, 5.834, 11.188], [0.138, 6.24, 9.903], [7.291, 6.694, 8.354], [4.309, 4.074, 6.65], [4.569, 8.037, 12.834], [6.004, 7.377, 13.142], [3.362, 9.729, 8.159], [4.557, 2.524, 6.962], [8.149, 4.062, 5.352], [8.451, 0.153, 7.226], [8.473, 1.536, 8.094], [9.454, 8.756, 9.705], [3.843, 10.402, 9.546], [7.405, 5.312, 7.506], [1.404, 8.432, 9.062], [3.285, 7.091, 7.726], [7.002, 2.208, 8.164], [9.685, 7.836, 5.309], [3.38, 8.437, 11.813], [9.621, 3.823, 11.655], [8.001, 6.392, 9.738], [3.486, 4.799, 12.384], [4.786, 3.021, 14.671], [8.072, 1.126, 12.611], [1.762, 0.384, 11.668], [9.136, 1.013, 9.454], [6.034, 5.293, 18.606], [4.376, 4.826, 8.084], [0.925, 2.76, 13.642], [6.406, 4.675, 11.212], [1.573, 1.538, 12.78], [0.674, 4.767, 9.415], [0.984, 4.418, 7.841], [2.735, 0.781, 10.391], [2.385, 9.578, 12.378], [9.368, 2.627, 7.334], [6.559, 1.533, 13.182], [7.318, 6.586, 5.179], [1.026, 5.926, 5.584], [5.529, 4.662, 5.724], [1.521, 9.859, 20.864], [3.903, 6.328, 23.1], [6.39, 1.082, 24.859], [3.903, 9.827, 23.102], [6.696, 2.864, 20.8], [6.433, 6.328, 22.902], [1.186, 6.324, 22.924], [5.277, 4.638, 21.112], [6.39, 4.579, 24.857], [3.591, 1.074, 24.92], [8.555, 1.042, 17.616], [8.83, 8.076, 24.923], [1.145, 4.574, 24.88], [6.39, 8.084, 24.852], [9.16, 2.821, 23.108], [8.403, 9.068, 16.343], [6.641, 9.675, 20.814], [7.05, 10.112, 17.558], [5.416, 8.033, 21.161], [0.159, 4.459, 21.342], [8.126, 2.953, 19.378], [6.432, 9.835, 22.898], [2.442, 6.325, 24.503], [7.762, 1.016, 20.968], [1.619, 6.448, 20.909], [9.42, 4.576, 19.746], [10.278, 1.073, 23.403], [9.219, 1.159, 19.614], [7.683, 9.826, 24.487], [3.696, 6.471, 18.687], [1.187, 9.826, 22.922], [2.891, 2.706, 19.246], [2.624, 4.732, 20.62], [2.442, 2.823, 24.503], [8.118, 9.581, 19.218], [10.275, 4.572, 23.405], [1.287, 2.722, 16.936], [7.683, 6.326, 24.49], [2.442, 9.825, 24.504], [9.16, 9.824, 23.106], [0.049, 8.182, 21.269], [3.661, 4.181, 17.163], [6.435, 2.824, 22.9], [1.485, 2.817, 20.782], [5.672, 10.372, 19.042], [5.261, 1.016, 21.288], [7.683, 2.822, 24.489], [3.59, 8.075, 24.919], [5.021, 4.577, 23.384], [4.145, 4.389, 19.25], [6.669, 6.323, 20.735], [1.187, 2.819, 22.921], [3.906, 2.826, 23.104], [9.438, 7.956, 19.588], [4.067, 1.088, 19.629], [2.204, 3.355, 14.524], [5.02, 8.079, 23.381], [5.023, 1.077, 23.383], [7.858, 4.682, 21.116], [1.146, 8.076, 24.88], [8.829, 4.572, 24.921], [0.212, 6.274, 19.529], [10.276, 8.075, 23.405], [5.716, 8.396, 17.343], [0.063, 1.09, 21.267], [3.777, 1.394, 16.357], [1.147, 1.077, 24.88], [8.833, 1.072, 24.922], [5.362, 2.698, 19.281], [9.16, 6.325, 23.111], [3.589, 4.577, 24.918], [7.456, 6.411, 16.261], [7.492, 5.126, 17.364], [2.735, 8.597, 16.826], [9.502, 2.683, 16.576], [4.253, 6.475, 15.923], [0.691, 0.097, 16.492], [10.23, 2.468, 14.664], [2.587, 10.23, 18.888], [7.91, 7.957, 21.022], [5.332, 4.308, 12.953], [8.41, 9.118, 14.571], [8.169, 10.424, 11.513], [9.325, 4.638, 17.606], [5.313, 1.298, 14.614], [7.338, 3.642, 16.387], [8.181, 6.329, 19.124], [9.632, 8.101, 13.992], [6.764, 8.568, 14.057], [5.944, 5.987, 13.883], [1.272, 9.492, 17.654], [0.156, 9.981, 19.278], [0.116, 8.133, 17.695], [4.158, 7.495, 17.266], [2.543, 8.156, 20.736], [8.679, 0.351, 13.954], [0.07, 2.786, 19.331], [4.166, 0.275, 13.914], [2.85, 2.926, 16.196], [6.329, 0.474, 15.864], [2.636, 1.046, 21.125]]}, "structure_after_r2SCAN": {"cell_angstrom": [10.5, 10.5, 30.0], "elements": "Si Si Si O O Si O Si O O O O O Si O Si O Si O O O Si O O Si O O O O O Si Si Si O Si Si O Si O O O O Si O Si O O O O O Si Si O O O Si Si O O O Si O O Si O O O O O O O O Hf O O O Hf O O O O O O O O O O O Hf Hf O O O O Hf O Hf Hf Hf Hf Hf O O O O Hf O Hf O Hf Hf O O O O Hf O O Hf O Hf Hf Hf O O Hf Hf O Hf Hf O O O O Hf O O O O O O O O O W O Lu O O O O O Lu W O O W O O O O O W O O W O O O O W O O", "tags": "10000010011110101010001000001111110011000001101000111111111011110110100012221221221222211111122111212121121212221121112221122111221221211122122111111111111111111111111111111", "positions_angstrom": [[3.057, 5.71, 11.208], [4.351, 6.326, 8.66], [2.448, 8.462, 7.812], [2.838, 4.144, 5.971], [7.627, 9.33, 5.114], [5.653, 1.527, 7.561], [5.111, 0.766, 8.908], [7.677, 0.293, 5.808], [6.146, 0.677, 6.242], [0.669, 3.952, 12.744], [7.222, 7.18, 11.937], [4.246, 6.246, 10.245], [2.551, 7.19, 11.722], [7.079, 5.138, 5.914], [9.108, 2.41, 12.237], [1.261, 4.443, 6.221], [2.175, 4.805, 10.194], [0.442, 7.311, 6.162], [4.25, 9.129, 10.503], [1.574, 8.473, 6.428], [0.241, 3.421, 5.42], [9.214, 2.897, 5.736], [8.962, 5.111, 11.931], [8.537, 1.519, 5.077], [8.112, 7.9, 5.744], [5.745, 7.101, 8.502], [7.882, 7.853, 7.365], [10.353, 6.924, 7.613], [10.333, 3.661, 10.206], [0.425, 0.057, 11.15], [10.521, 7.604, 9.108], [9.521, 10.259, 10.408], [7.645, 5.771, 11.212], [0.15, 6.215, 9.904], [7.291, 6.694, 8.354], [4.309, 4.074, 6.65], [4.807, 8.119, 12.804], [6.19, 7.376, 13.161], [3.362, 9.729, 8.159], [4.557, 2.524, 6.962], [8.149, 4.062, 5.352], [8.451, 0.153, 7.226], [8.473, 1.536, 8.094], [9.528, 8.768, 9.734], [3.906, 10.383, 9.524], [7.405, 5.312, 7.506], [1.438, 8.393, 9.079], [3.285, 7.091, 7.726], [7.002, 2.208, 8.164], [9.685, 7.836, 5.309], [3.549, 8.48, 11.846], [9.878, 3.798, 11.769], [8.019, 6.351, 9.73], [3.57, 4.798, 12.392], [5.179, 2.9, 14.785], [8.439, 1.049, 12.744], [1.915, 0.425, 11.667], [9.168, 1.013, 9.451], [6.787, 5.166, 18.771], [4.376, 4.826, 8.084], [1.31, 2.815, 13.715], [6.524, 4.642, 11.306], [1.84, 1.624, 12.744], [0.761, 4.765, 9.429], [0.984, 4.418, 7.841], [2.847, 0.8, 10.368], [2.584, 9.657, 12.416], [9.368, 2.627, 7.334], [7.005, 1.422, 13.461], [7.318, 6.586, 5.179], [1.026, 5.926, 5.584], [5.529, 4.662, 5.724], [2.378, 9.643, 21.008], [4.798, 6.112, 23.245], [7.286, 0.866, 25.004], [4.799, 9.612, 23.246], [7.532, 2.646, 20.932], [7.328, 6.113, 23.047], [2.081, 6.108, 23.068], [6.13, 4.415, 21.265], [7.285, 4.364, 25.001], [4.486, 0.858, 25.065], [9.356, 0.8, 17.748], [9.726, 7.86, 25.067], [2.04, 4.359, 25.024], [7.286, 7.869, 24.997], [10.055, 2.605, 23.253], [8.981, 8.862, 16.272], [7.5, 9.467, 20.933], [7.855, 9.912, 17.662], [6.28, 7.827, 21.307], [1.005, 4.249, 21.478], [8.959, 2.729, 19.509], [7.328, 9.619, 23.043], [3.337, 6.109, 24.648], [8.633, 0.789, 21.097], [2.477, 6.237, 21.035], [10.257, 4.364, 19.882], [11.173, 0.857, 23.547], [10.072, 0.941, 19.744], [8.578, 9.61, 24.632], [4.408, 6.249, 18.99], [2.082, 9.61, 23.067], [3.699, 2.484, 19.396], [3.464, 4.484, 20.827], [3.337, 2.608, 24.647], [8.936, 9.336, 19.319], [11.17, 4.357, 23.55], [1.908, 2.563, 16.996], [8.578, 6.11, 24.634], [3.337, 9.61, 24.648], [10.055, 9.608, 23.251], [0.917, 7.962, 21.404], [4.215, 4.019, 17.321], [7.33, 2.608, 23.045], [2.319, 2.594, 20.932], [6.516, 10.214, 19.187], [6.133, 0.828, 21.427], [8.578, 2.606, 24.634], [4.486, 7.859, 25.064], [5.917, 4.362, 23.528], [4.921, 4.174, 19.41], [7.506, 6.116, 20.88], [2.082, 2.604, 23.065], [4.801, 2.611, 23.249], [10.278, 7.747, 19.728], [4.907, 0.884, 19.778], [2.639, 3.323, 14.597], [5.916, 7.863, 23.526], [5.918, 0.862, 23.527], [8.708, 4.471, 21.239], [2.041, 7.861, 25.025], [9.724, 4.356, 25.065], [1.049, 6.059, 19.664], [11.171, 7.86, 23.55], [6.516, 8.142, 17.702], [0.922, 0.873, 21.405], [4.37, 1.288, 16.473], [2.042, 0.861, 25.024], [9.728, 0.856, 25.066], [6.178, 2.515, 19.422], [10.056, 6.109, 23.255], [4.484, 4.361, 25.062], [8.19, 6.209, 16.36], [8.252, 4.988, 17.538], [3.558, 8.31, 16.992], [10.144, 2.528, 16.735], [5.194, 6.162, 16.299], [1.59, -0.106, 16.619], [10.695, 2.397, 14.78], [3.426, 10.0, 19.032], [8.774, 7.744, 21.169], [5.404, 4.26, 13.005], [8.771, 8.934, 14.503], [8.36, 10.414, 11.585], [10.086, 4.481, 17.74], [5.768, 1.143, 14.883], [8.02, 3.463, 16.643], [8.988, 6.127, 19.256], [9.857, 7.863, 13.787], [7.047, 8.476, 14.13], [5.979, 5.992, 13.888], [2.11, 9.27, 17.783], [1.0, 9.759, 19.422], [0.891, 7.963, 17.812], [4.97, 7.245, 17.567], [3.408, 7.95, 20.93], [9.162, 0.171, 13.965], [0.899, 2.576, 19.479], [4.722, 0.057, 14.124], [3.448, 2.842, 16.232], [6.876, 0.33, 16.097], [3.498, 0.823, 21.281]]}, "run_times": ["melt and quench of 2 cells with the learned potential PET-MAD, 64 runs (173 atoms): 2,756 to 6,761 s each on 4 vCPUs (AMD EPYC, Intel Xeon).", "r²SCAN relaxation, 127 runs (173 atoms): 136 to 1,190 s each on 16 vCPUs (AMD EPYC, Intel Xeon).", "HSE06 single point, 4 runs (173 atoms): 491 to 932 s each on 16 vCPUs (AMD EPYC, Intel Xeon)."]}